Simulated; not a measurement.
{"formula": "Rb4Sm3PuS8", "space_group": "R-3m", "property": "refractive index and optical absorption", "method": {"name": "r²SCAN+rVV10 by independent particles, moved to HSE06's gap, without excitons, local fields, phonons or spin–orbit coupling", "program": "Our DFT code (and our DFT code for the ground state's spin–orbit coupling)", "known_error": "We have no test on magnets or with 4f electrons held in the core, and in our tests on 54 other crystals with direct gaps over 1.2 eV, it missed the refractive index measured below the gap by 3% on average."}, "notes": ["Spin–orbit coupling, which is left out, splits a partly filled f shell, and may change the gap and this spectrum markedly.", "The onsets share the error of HSE06's gap. We have no test on such magnets, and in our tests on four magnetic dioxides of actinides HSE06 missed the measured gap by 0.3 eV on average.", "Coordinates of k are in the reciprocal axes of the conventional cell.", "The remaining notes are on the crystal's structure and ground state.", "Sm is calculated as trivalent, with its 4f electrons held in the core, so their moment and levels are left out. Its PAW file is pslibrary's, regenerated with an added f projector that was set by agreement with VASP.", "Sm's empty 4f level may really lie below the conduction band, and narrow the gap.", "A partly filled 5f shell has several states in r²SCAN, and a calculation can end in one that is up to 0.1 eV per atom above the lowest, with another gap and another ranking of the magnetic orders.", "r²SCAN puts the filled 5f levels of plutonium too high and the empty ones too low, so the real gap may be much wider than r²SCAN's.", "With spin–orbit coupling a gap in r²SCAN+rVV10 is usually too narrow, so it needn't be nearer the real one than the gap without.", "r²SCAN+rVV10 can choose the wrong magnetic order, or give one to a crystal that really has none."], "caution": "The crystal's structure or ground state is in some doubt; see the notes after the results.", "values": {"refractive_index_at_long_wavelengths": 2.11, "electronic_permittivity": 4.44, "refractive_index_at_589_nm": 2.2, "refractive_index_at_589_nm_by_polarisation": {"across c": 2.25, "along c": 2.09}, "birefringence_at_long_wavelengths": 0.123, "birefringence_at_589_nm": 0.167, "abbe_number": null, "onset_of_direct_absorption_at_1_per_μm_eV": 2.67, "onset_above_band_gap_eV": 0.3, "onset_of_direct_absorption_at_10_per_μm_eV": 4.4, "direct_absorption_at_589_nm_per_μm": 0, "efficiency_of_an_ideal_solar_cell_0.5_μm_thick_by_direct_absorption_percent": 8.6}, "structure": {"cell": {"a": 8.278, "c": 22.829}, "sites": [["Rb", "3a", 0, 0, 0], ["Rb", "9e", 0.5, 0, 0], ["Sm", "9d", 0.5, 0, 0.5], ["Pu", "3b", 0, 0, 0.5], ["S", "6c", 0, 0, 0.2327], ["S", "18h", 0.1668, 0.8332, 0.5656]], "relaxed_in": "r²SCAN+rVV10", "starting_structure": "a calculated one from the Alexandria database"}, "ground_state": {"method": "r²SCAN+rVV10", "program": "Our DFT code, and our DFT code for spin–orbit coupling", "energy_above_hull_meV_per_atom": 0, "magnetic_order_without_4f_moments": "ferromagnetic", "kind_of_order_is_decided_in_this_method": false}, "notes_on_the_results": {"notes": ["Every transition is moved up by 1.40 eV, which makes the least direct gap 2.37 eV, as in HSE06. That is also its band gap. The calculated cell is nearly 4 copies of a smaller one, whose bands it folds together, so the least direct gap here may be an indirect gap of that smaller cell.", "The transition across r²SCAN+rVV10's least direct gap, at a point near k = (0.31, 0.31, 0) in this cell's folded zone, is forbidden or nearly so: its Kane energy 2|p|²/m is under 0.01 eV. No transition at that point up to 3.0 eV higher has a mean Kane energy of 1 eV.", "Direct absorption that is under 1 per μm, but can still matter in a thick piece, begins at the least direct gap of 2.37 eV.", "Some polarisation reaches 1 per μm at 2.57 eV, and at 3.21 eV all of them do, a spread of 0.65 eV. By axis, it is first reached at 2.67 eV across c and 3.02 eV along c. In between, the strongest absorption falls back to 0.75 per μm, at 2.62 eV.", "Up to 9 eV, the mean ε₂, smoothed by 0.1 eV, has peaks of 4.9 at 5.5 eV and 6.9 at 8.0 eV.", "The mean index rises by 0.1076 from 656 to 486 nm, for an Abbe number of 11.1, which doesn't count, since the crystal absorbs at or near those wavelengths.", "The mean indices, the absorption, its onsets and the efficiency are from n and k averaged over the three principal polarisations, whose permittivities are the eigenvalues of the complex tensor. The electronic permittivity is the mean of those eigenvalues in the static limit, and so needn't be the mean index squared.", "Sunlight (AM1.5G) offers 7.9 mA/cm² above the band gap of 2.37 eV, of which a film 500 nm thick on a mirror, with no reflection at its front, absorbs 4.6. With only the radiative loss of a perfect absorber with that gap, a film's efficiency would be 8.6%. That is as uncertain as the absorption near the edge.", "The shift exceeds the gap that it corrects, so the strength of the absorption near the edge is uncertain. Where that absorption is strong, the index is uncertain too, even at long wavelengths. In a magnet one shift for all transitions is crude, and those within an ion's own shell, which colour many such crystals, are missing. Its magnetic order, with its orbitals, has less symmetry than the given structure, and so adds to any difference between polarisations. Domains, or warmth, would average that part out. With Pu, spin–orbit coupling could lower the edge by anything from almost nothing to about 1.2 eV, and no value from this spectrum is corrected for that. If p, d or f levels of Pu form a band edge, spin–orbit coupling mixes them, which can brighten a weak or forbidden transition, though not one that parity forbids, and can shrink the spread between polarisations. The 4f electrons of Sm are held in the core, so every transition from or to them is missing, and the real crystal can absorb light below these onsets. r²SCAN+rVV10 misplaces the f levels of Pu, so the transitions from or to them are unreliable.", "The order of its orbitals, or a slight distortion, splits polarisations that the given structure makes alike, so the spread of the onsets is unsure, and the birefringence may owe something to that order.", "The remaining notes are on the crystal's structure and ground state.", "The ground state's moments on plutonium are the spins alone, without the orbital moments that spin–orbit coupling brings. The real moments on plutonium, and their order, may be quite different, or they may vanish.", "The magnetic order is undecided, since the lowest states are too close to rank with confidence. The spins lie 8.3 Å or more apart and hardly couple, so they would be paramagnetic at all but the lowest temperatures.", "The earlier builds can't add it with PAW files that hold 4f electrons in the core. The runs started from the ground state's moments, but not from its filling of the f orbitals, and may have ended in another. The two runs' gaps are 0.87 eV with the coupling and 1.01 eV without it, and the gap that is given adds that change to the ground state's own. The run with the coupling was started afresh, and also from the state without it. The starts ended within 0.1 meV per atom of each other, and the first is given. The spins' common axis was held where it started, and another may be lower in energy."]}, "run_times": {"this_property": ["Our DFT code, HSE06 single point with band energies, 2 runs (16 atoms, 16 k-points, bands at 6 k-points, spin-polarised): 4.9 to 8.7 min each on 16 vCPUs.", "Our DFT code, PBEsol+U single point, 2 runs (16 atoms, 9 k-points, spin-polarised): 18 to 40 s each on 4 vCPUs (Intel Xeon).", "Our DFT code, PBEsol+U search for the lowest filling of the orbitals (16 atoms, 9 k-points, spin-polarised, light settings): 80 s on 4 vCPUs (Intel Xeon).", "Our DFT code, r²SCAN+rVV10 single point with independent-particle optics, 2 runs (16 atoms, 100 k-points, spin-polarised): 2.5 min (1 k-point for the optics, 52 empty bands) and 14 min (108 empty bands, k·p interpolation between the k-points) on 16 vCPUs (Intel Xeon).", "Together these used 8.1 vCPU-hours."]}}